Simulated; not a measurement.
{"formula": "Co2Pd9Au", "space_group": "P4/mmm", "property": "Bader charges", "method": {"name": "r²SCAN, with Bader's analysis of the density", "program": "our DFT code", "known_error": "In our tests on over 100 crystals, our DFT code's and VASP's mean charges of an element differed by 0.01 e in the median, and by about 0.3 e at most, in perchlorates, where our DFT code's match a calculation with all the electrons."}, "notes": ["Sites are numbered by element in the order of the structure's list, and are given only where an element's atoms differ by 0.05 e or more.", "A Bader charge is not an oxidation state: in a salt it's usually smaller, and in an alloy it also counts how the atoms share the space.", "Our own script averages the atoms' charges, and gives any maximum of the density on a bond between two like atoms of a non-metal or metalloid to those atoms.", "Electrons between the atoms, as in an electride, count as an atom's unless the density has a maximum there.", "The values leave out spin–orbit coupling.", "The remaining notes are on the crystal's structure and ground state.", "r²SCAN puts the magnetic metals Cr, Fe and Co too low in energy beside many of their compounds, so one that has been made can seem unstable, most of all where that element is among its competing phases.", "r²SCAN can give a metal moments that are too large, or that the real one lacks, and can choose the wrong order."], "values": {"mean_charges_e": {"Co": 0.61, "Pd": -0.12, "Au": -0.18}, "charges_of_unlike_sites_e": {"Pd1": 0.02, "Pd2": -0.2, "Pd3": -0.15, "Pd4": -0.09}, "mean_basin_volumes_Å3": {"Co": 11.0, "Pd": 15.2, "Au": 17.2}}, "structure": {"cell": {"a": 3.869, "c": 11.784}, "sites": [["Co", "2g", 0, 0, 0.3333], ["Pd", "1c", 0.5, 0.5, 0], ["Pd", "2e", 0, 0.5, 0.5], ["Pd", "2h", 0.5, 0.5, 0.3389], ["Pd", "4i", 0, 0.5, 0.1766], ["Au", "1a", 0, 0, 0]], "relaxed_in": "r²SCAN", "starting_structure": "a calculated one from the Alexandria database"}, "ground_state": {"method": "r²SCAN", "program": "our DFT code", "energy_above_hull_meV_per_atom": 19, "magnetic_order": "ferromagnetic"}, "run_times": {"this_property": ["Our DFT code, r²SCAN single point with Bader charges (12 atoms, 486 k-points, spin-polarised): 37 s on 16 vCPUs (AMD EPYC)."]}}